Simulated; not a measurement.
{"formula": "CePuP2", "space_group": "R-3m", "property": "band gap", "method": {"name": "HSE06, without phonons or spin–orbit coupling", "program": "dft", "known_error": "In our tests HSE06 closed several narrow gaps, of up to 0.3 eV, and an optical one of 0.75 eV. A zero can also be false where the real crystal has a lower symmetry."}, "notes": ["The remaining notes are on the crystal's structure and ground state.", "r²SCAN leaves the 4f electron of trivalent Ce at the Fermi level, which can make an insulator a metal. A partly filled 4f shell has several states in r²SCAN, and a calculation can end in one that is up to 0.1 eV per atom above the lowest.", "A partly filled 5f shell has several states in r²SCAN, and a calculation can end in one that is up to 0.1 eV per atom above the lowest, with another gap and another ranking of the magnetic orders. In our tests, r²SCAN's volumes for metals with moments on plutonium ran from 6% too small to 10% too large.", "The ground state's moments on plutonium are the spins alone, without the orbital moments that spin–orbit coupling brings. The real moments on plutonium, and their order, may be quite different, and in many such metals they vanish.", "DFT can miss strong correlation in the 5f bands of plutonium, so the real states at the Fermi level may be quite different.", "r²SCAN can give a metal moments that are too large, or that the real one lacks, and can choose the wrong order."], "caution": "Some of these results are doubtful; see the notes after them.", "structure": {"cell": {"a": 4.101, "c": 20.111}, "sites": [["Ce", "3a", 0, 0, 0], ["Pu", "3b", 0, 0, 0.5], ["P", "6c", 0, 0, 0.248]], "relaxed_in": "r²SCAN", "starting_structure": "a calculated one from the Alexandria database"}, "values": {"band_gap_eV": 0.0}, "ground_state": {"method": "r²SCAN", "program": "dft", "energy_above_hull_meV_per_atom": 0, "band_gap_eV": 0.0, "band_gap_with_spin_orbit_eV": 0.0, "magnetic_order": "ferromagnetic", "kind_of_order_is_decided_in_this_method": false}, "notes_on_the_results": {"notes": ["Neither spin has a gap at the Fermi level in HSE06.", "HSE06's state is the lower of two that were found with the d or f orbitals filled differently, by 111 meV per atom.", "The remaining notes are on the crystal's structure and ground state.", "The magnetic order is undecided, since the lowest states are too close to rank with confidence."]}, "run_times": {"this_property": ["HSE06 single point with band energies, 3 runs (4 atoms, 196 k-points, bands at 6 k-points, spin-polarised): 5.8 to 16 min each on 16 vCPUs (Intel Xeon), summing to 35 min.", "PBEsol+U single point, 5 runs (4 atoms, 36 k-points, spin-polarised): 6 to 54 s each on 4 vCPUs (Intel Xeon), summing to 2.5 min.", "PBEsol+U search for the lowest filling of the orbitals (4 atoms, 36 k-points, spin-polarised, light settings): 50 s on 4 vCPUs (Intel Xeon).", "HSE06 single point with band energies, with its SCF unconverged, 2 runs (4 atoms, 196 k-points, bands at 6 k-points, spin-polarised): 80 to 87 s each on 16 vCPUs (Intel Xeon).", "Together these used 10 vCPU-hours."]}}